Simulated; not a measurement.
{"formula": "BaMnUO6", "space_group": "P312", "property": "relaxed structure and formation energy", "method": {"name": "r²SCAN+U (U = 1.7 eV on Mn and 1 eV on uranium)", "program": "dft", "known_error": "On oxides and halides of Ce and uranium in our tests, it missed measured formation enthalpies by 0.04 eV per atom on average."}, "notes": ["A learned potential took the relaxation's first steps, and DFT finished it. No distortion of lower symmetry was looked for, except any that an order of spins or orbitals brings, so the crystal may be unstable against one.", "The values with spin–orbit coupling rest on a further run, with no atom moved and the spins started along c. All the others leave it out.", "The hull is built from a list of measured and predicted phases of these elements, in the same method. Most of those were relaxed by a learned potential and then loosely by DFT, which in a few left the potential's cell as it was.", "The energies of the metals with a U, and of O₂, F₂ and Cl₂, each have a shift that is fitted to measured formation enthalpies.", "The formation energy is relative to bcc Ba, Mn's fitted energy, uranium's fitted energy and O₂'s fitted energy.", "Our list of phases has no other structure of this formula, so none was compared.", "Uranium has no stable isotope, so this crystal is radioactive.", "The formation energy isn't corrected for spin–orbit coupling.", "In our tests on oxides, the gap in r²SCAN with a U missed measured ones by 0.5 eV on average, and was about as often too wide as too narrow.", "With spin–orbit coupling a gap in r²SCAN+U is usually too narrow, so it needn't be nearer the real one than the gap without.", "r²SCAN+U can choose the wrong magnetic order, or give one to a crystal that really has none."], "caution": "Some of these results are doubtful; see the notes after them.", "values": {"formation_energy_eV_per_atom": -2.828, "energy_above_hull_meV_per_atom": 57, "band_gap_eV": 2.38, "gap_is_direct": false, "least_direct_gap_eV": 2.39, "density_g_per_cm3": 6.14, "volume_Å3_per_atom": 15.81, "magnetic_order": "ferromagnetic", "kind_of_order_is_decided_in_this_method": false, "net_moment_μB_per_formula_unit": 3.0, "band_gap_with_spin_orbit_eV": 1.98, "dimensions_of_bonding": 3, "is_polar": false, "nearest_neighbours_Å": {"Mn–O": 1.92, "U–O": 2.08, "Ba–O": 2.7}, "neighbours": {"Ba": "6 O at 2.70 Å [BaO₆ octahedron, angles 81 to 102°]", "Mn": "6 O at 1.92 Å [MnO₆ octahedron, angles 83 to 96°]", "U": "6 O at 2.08 Å [UO₆ octahedron, angles 75 to 96°]", "O": "1 Mn at 1.92 Å, 1 U at 2.08 Å and 1 Ba at 2.70 Å"}, "shortest_distances_of_other_pairs_Å": {"Mn–U": 3.09}, "lowest_mixture_of_other_formulas": [{"formula": "BaUO4", "space_group": "Pbcm", "share_of_atoms": 0.667, "formation_energy_eV_per_atom": -3.41, "structure_is_from": "the Materials Project"}, {"formula": "MnO2", "space_group": "P4_2/mnm", "share_of_atoms": 0.333, "formation_energy_eV_per_atom": -1.836, "structure_is_from": "the Materials Project"}], "energy_above_that_mixture_meV_per_atom": 57}, "structure": {"cell": {"a": 5.351, "c": 5.737}, "sites": [["Ba", "1a", 0, 0, 0], ["Mn", "1d", "1/3", "2/3", 0.5], ["U", "1f", "2/3", "1/3", 0.5], ["O", "6l", 0.0229, 0.3901, 0.689]], "relaxed_in": "r²SCAN+U (U = 1.7 eV on Mn and 1 eV on uranium)", "before_relaxation": {"source": "a calculated one from the Alexandria database", "space_group": "P312", "cell": {"a": 5.414, "c": 5.795}, "sites": [["Ba", "1a", 0, 0, 0], ["Mn", "1d", "1/3", "2/3", 0.5], ["U", "1f", "2/3", "1/3", 0.5], ["O", "6l", 0.0191, 0.3894, 0.69]]}}, "notes_on_the_results": {"notes": ["Through its 6 O, Ba shares corners with 6 Mn and 6 U. Through its 6 O, Mn shares edges with 3 U, and corners with 6 Ba. Through its 6 O, U shares edges with 3 Mn, and corners with 6 Ba.", "The magnetic order is undecided, since the lowest states are too close to rank with confidence.", "The gap depends on the order: in r²SCAN+U and on the same k-points, another state, with opposed spins and no net moment, has a gap that is 0.08 eV wider.", "Occupations of the d and f shells' natural orbitals, out of 1 for each spin, with U = 1.7 eV on Mn and 1 eV on uranium: Mn, majority 0.99 × 3, 0.49 × 2 and minority 0.32 × 2, 0.14 × 2, 0.12; U, majority 0.31, 0.29 × 2, 0.14, 0.12 × 2, 0.03 and minority 0.31, 0.26 × 2, 0.13, 0.12 × 2, 0.03.", "The band gap is indirect, from a point near k = (0.22, −0.11, 0.26) to A. Both edges of the gap belong to the majority spin. The least direct gap within one spin lies at a point near k = (0, 0, 0.43). Here k is in the reciprocal axes of the conventional cell."]}, "run_times": {"relaxation_and_ground_state": ["The learned potential PET-OMat, first guess at the structure, which DFT may not use (9 atoms): 7 s on 4 vCPUs (AMD EPYC).", "r²SCAN+U single point, 10 runs: from 11 s (9 atoms, 81 k-points, light settings) to 64 s (9 atoms, 392 k-points, spin-polarised) on 4 vCPUs (Intel Xeon), summing to 6.5 min.", "r²SCAN+U single point (18 atoms, 196 k-points, spin-polarised): 25 s on 16 vCPUs (Intel Xeon).", "r²SCAN+U relaxation (9 atoms, 81 k-points, spin-polarised, 5 steps): 1.8 min on 4 vCPUs (Intel Xeon).", "r²SCAN+U single point with band energies, 2 runs (9 atoms, 392 k-points, spin-polarised): 25 s (bands at 35 k-points) and 27 s (bands at 67 k-points) on 16 vCPUs (Intel Xeon).", "r²SCAN+U single point with band energies (9 atoms, 4×4×4 k-mesh, bands at 18 k-points, spin-polarised): 41 s on 4 vCPUs (Intel Xeon).", "r²SCAN+U+SOC single point with band energies (9 atoms, 4×4×4 k-mesh, bands at 18 k-points): 2.4 min on 4 vCPUs (Intel Xeon).", "r²SCAN+U+SOC single point with band energies (9 atoms, 4×4×4 k-mesh, with a search for the band edges over many further k-points): 94 s on 16 vCPUs (Intel Xeon).", "Together these used 92 vCPU-minutes."]}}